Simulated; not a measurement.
{"formula": "La4N2S3", "space_group": "Pnnm", "property": "effective masses", "method": {"name": "r²SCAN without spin–orbit coupling or phonons, as the bare bands' conductivity masses, averaged over each edge's carriers at 300 K", "program": "The DFT code and BoltzTraP2 26.3.1", "known_error": "In our tests against HSE06 with spin–orbit coupling, r²SCAN's mean masses were 8% off for the electrons of 12 semiconductors and 13% off for the holes of nine, which were mostly too light."}, "notes": ["A carrier's mass is the harmonic mean over directions.", "The distance to the next band is the least at one k-point, among the states within 0.1 eV of the edge.", "Spin–orbit coupling splits a degenerate valence top, and can make the holes' density-of-states mass lighter.", "Values are capped at 50 mₑ. A heavier mass is only rough, and the interpolation's noise can make it far too light.", "Coordinates of k are in the reciprocal axes of the conventional cell.", "The remaining notes are on the crystal's structure and ground state.", "The gap in r²SCAN is typically 20 to 30% too narrow, by our tests."], "structure": {"cell": {"a": 6.723, "b": 15.665, "c": 4.086}, "sites": [["La", "4g", 0.2197, 0.435, 0], ["La", "4g", 0.2716, 0.1556, 0], ["N", "4g", 0.1268, 0.5831, 0], ["S", "2a", 0, 0, 0], ["S", "4g", 0.2894, 0.7984, 0]], "relaxed_in": "r²SCAN", "starting_structure": "a calculated one from the Materials Project"}, "values": {"electron_mass_mₑ": 1.0, "electron_masses_by_direction_mₑ": {"along a": 0.65, "along b": 1.1, "along c": 1.9}, "electron_density_of_states_mass_mₑ": 1.1, "effective_density_of_conduction_states_at_300_K_per_cm3": 3e+19, "conduction_bottom_at": "Γ", "distance_to_the_next_conduction_band_eV": 0.01, "hole_mass_mₑ": 1.3, "hole_masses_by_direction_mₑ": {"along a": 0.89, "along c": 0.89, "along b": "over 50"}, "hole_density_of_states_mass_mₑ": 2.7, "effective_density_of_valence_states_at_300_K_per_cm3": 1.1e+20, "valence_top_at": "zone-boundary point k = (0.5, 0, 0.5)", "distance_to_the_next_valence_band_eV": 0.0}, "ground_state": {"method": "r²SCAN", "program": "dft", "energy_above_hull_meV_per_atom": 0, "magnetic_order": "none"}, "notes_on_the_results": {"notes": ["Holes, whose edge lies at the zone-boundary point k = (0.5, 0, 0.5): 0.89 mₑ along a, 0.89 along c and 1500 along b, with a harmonic mean of 1.33. Their density-of-states mass, with all bands and valleys, is 2.72 mₑ. Two bands meet at the edge."]}, "run_times": {"this_property": ["r²SCAN single point with band energies, 6 runs (18 atoms, 24 k-points): from 6 s (bands at 36 k-points) to 66 s (bands at 320 k-points) on 16 vCPUs (AMD EPYC), summing to 3.4 min.", "BoltzTraP2, band interpolation and Boltzmann transport (18 atoms, 6 bands, 436 irreducible k-points): 7 s on 4 vCPUs (Intel Xeon).", "Together these used 54 vCPU-minutes."]}}